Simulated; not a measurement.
{"formula": "MgNiCo3O8", "space_group": "R-3m", "property": "relaxed structure and formation energy", "method": {"name": "r²SCAN+U (U = 2.4 eV on Ni and 2.3 eV on Co)", "program": "dft", "known_error": "On oxides and halides with a U in our tests, it missed measured formation enthalpies by 0.03 eV per atom and volumes by 1% on average. Its competing phases and elements may have used any of our builds. Put on one zero, their energies agreed within 0.13 meV per atom in nine of ten, but about one magnetic run in fifty ended in another state."}, "notes": ["A learned potential took the relaxation's first steps, and DFT finished it. No distortion of lower symmetry was looked for, except any that an order of spins or orbitals brings, so the crystal may be unstable against one.", "The hull is built from a list of measured and predicted phases of these elements, in the same method. Most of those were relaxed by a learned potential and then loosely by DFT, which in a few left the potential's cell as it was.", "The energies of the metals with a U, and of O₂, F₂ and Cl₂, each have a shift that is fitted to measured formation enthalpies.", "A label such as O1 counts that element's sites, in the structure's order.", "The formation energy is relative to hcp Mg, Ni's fitted energy, Co's fitted energy and O₂'s fitted energy.", "In our tests on oxides, the gap in r²SCAN with a U missed measured ones by 0.5 eV on average, and was about as often too wide as too narrow.", "r²SCAN+U can choose the wrong magnetic order, or give one to a crystal that really has none."], "caution": "Some of these results are doubtful; see the notes after them.", "values": {"formation_energy_eV_per_atom": -1.275, "energy_above_hull_meV_per_atom": 111, "band_gap_eV": 1.32, "gap_is_direct": false, "least_direct_gap_eV": 1.52, "density_g_per_cm3": 4.77, "volume_Å3_per_atom": 10.39, "magnetic_order": "ferrimagnetic", "kind_of_order_is_decided_in_this_method": true, "net_moment_μB_per_formula_unit": 1.0, "dimensions_of_bonding": 3, "is_polar": false, "nearest_neighbours_Å": {"Co–O": 1.87, "Mg–O": 2.04, "Ni–O": 2.07}, "neighbours": {"Mg": "6 O at 2.04 Å [MgO₆ octahedron, angles 81 to 99°]", "Ni": "6 O at 2.07 Å [NiO₆ octahedron, angles 79 to 101°]", "Co": "6 O (4 at 1.87 and 2 at 1.91 Å) [CoO₆ octahedron, angles 81 to 99°]", "O1": "3 Co at 1.91 Å", "O2": "2 Co at 1.87 Å, 1 Mg at 2.04 Å and 1 Ni at 2.07 Å"}, "shortest_distances_of_other_pairs_Å": {"Mg–Co": 2.86, "Co–Co": 2.86, "Ni–Co": 2.9}, "lowest_mixture_of_other_formulas": [{"formula": "MgCo2O4", "space_group": "Fd-3m", "share_of_atoms": 0.538, "formation_energy_eV_per_atom": -1.78, "structure_is_from": "the Materials Project"}, {"formula": "Co3O4", "space_group": "Fd-3m", "share_of_atoms": 0.179, "formation_energy_eV_per_atom": -1.309, "structure_is_from": "the Materials Project"}, {"formula": "Ni7O8", "space_group": "Fm-3m", "share_of_atoms": 0.165, "formation_energy_eV_per_atom": -1.166, "structure_is_from": "our own calculations"}, {"formula": "O2", "share_of_atoms": 0.117}], "energy_above_that_mixture_meV_per_atom": 111}, "structure": {"cell": {"a": 5.721, "c": 14.295}, "sites": [["Mg", "3a", 0, 0, 0], ["Ni", "3b", 0, 0, 0.5], ["Co", "9e", 0.5, 0, 0], ["O", "6c", 0, 0, 0.2665], ["O", "18h", 0.1535, 0.8465, 0.5978]], "relaxed_in": "r²SCAN+U (U = 2.4 eV on Ni and 2.3 eV on Co)", "before_relaxation": {"source": "a calculated one from the Materials Project", "space_group": "R-3m", "cell": {"a": 5.784, "c": 14.564}, "sites": [["Mg", "3a", 0, 0, 0], ["Ni", "3b", 0, 0, 0.5], ["Co", "9e", 0.5, 0, 0], ["O", "6c", 0, 0, 0.2681], ["O", "18h", 0.1536, 0.8464, 0.5982]]}}, "notes_on_the_results": {"notes": ["Through its 6 O, Mg shares edges with 6 Co, and corners with 6 Ni. Through its 6 O, Ni shares edges with 6 Co, and corners with 6 Mg. Through its 6 O, Co shares edges with 2 Mg, 2 Ni and 4 Co.", "Another structure of this formula, one from the Materials Project in space group R3m, lies 31 meV per atom below the crystal. That structure has a formation energy of −1.306 eV per atom and 9.9 Å³ per atom, and is listed with 13 atoms in its primitive cell. On its own mesh of k-points, that structure's gap is 1.2 eV in r²SCAN+U (a full calculation may find another magnetic order, and a gap that differs by about 1 eV).", "Occupations of the d shells' natural orbitals, out of 1 for each spin, with U = 2.3 eV on Co and 2.4 eV on Ni: Ni, majority 1.00 × 3, 0.99 × 2 and minority 0.99 × 3, 0.14 × 2; Co, majority 1.00, 0.99 × 2, 0.57, 0.56 and minority 0.99 × 2, 0.45, 0.38, 0.14.", "The electrons with a U may settle in several states, and this is the lowest that a search found in this cell.", "The band gap runs from the top of the valence bands at the zone-boundary point k = (0.5, 0, 0.5) in the minority spin to the bottom of the conduction bands at the zone-boundary point k = (0, 0.5, 1) in the other. The least direct gap within one spin lies at the zone-boundary point k = (0.5, 0, 0.5). Here k is in the reciprocal axes of the conventional cell."]}, "run_times": {"relaxation_and_ground_state": ["The learned potential PET-OMat, first guess at the structure, which DFT may not use (13 atoms): 10 s on 4 vCPUs (AMD EPYC).", "r²SCAN+U single point, 22 runs: from 7 s (13 atoms, 4×4×4 k-mesh, light settings) to 99 s (13 atoms, 4×4×4 k-mesh, spin-polarised) on 4 vCPUs (AMD EPYC), summing to 8.3 min.", "r²SCAN+U single point, 6 runs (spin-polarised): from 11 s (13 atoms, 6×6×6 k-mesh, light settings) to 58 s (26 atoms, 200 k-points) on 16 vCPUs, summing to 2.7 min.", "r²SCAN+U search for the lowest filling of the orbitals, 3 runs (13 atoms, 16 k-points, spin-polarised, light settings): 12 s to 2.3 min each on 4 vCPUs (AMD EPYC), summing to 3.2 min.", "r²SCAN+U single point, 2 runs (13 atoms, 4×4×4 k-mesh, spin-polarised): 28 s to 7.5 min each on 4 vCPUs (AMD EPYC).", "r²SCAN+U relaxation, 3 runs (13 atoms, 4×4×4 k-mesh): from 10 s (7 steps) to 20 s (spin-polarised, 6 steps) on 4 vCPUs (AMD EPYC), summing to 47 s.", "r²SCAN+U relaxation, 4 runs: from 8 s (13 atoms, 7×7×7 k-mesh, 4 steps) to 28 s (26 atoms, 36 k-points, spin-polarised, 7 steps) on 16 vCPUs, summing to 80 s.", "r²SCAN+U single point with band energies, 3 runs (13 atoms, 400 k-points, spin-polarised): from 10 s (bands at 11 k-points) to 14 s (bands at 61 k-points) on 16 vCPUs (AMD EPYC), summing to 36 s.", "Together these used 2.6 vCPU-hours."]}}